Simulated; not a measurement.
{"formula": "Ba6Mg7H26", "space_group": "Immm", "property": "lattice thermal conductivity", "of": {"temperature_K": 300}, "method": {"name": "the phonons' Boltzmann equation with three-phonon, four-phonon and isotope scattering, and wave-like tunnelling between branches, on forces from r²SCAN", "program": "The DFT code, phono3py 4.13 and FourPhonon 1.3, with our own scripts for the force constants", "known_error": "In our test of r²SCAN near 300 K on 44 crystals that are bonded in three dimensions, it lay typically 13% above single crystals' measured values and 50% above polycrystals', and one in ten was off by a factor of 2. None of those was a metal or a magnet, or held hydrogen."}, "notes": ["The crystal is taken as perfectly ordered, and any mixing of its elements on one kind of site, as in a solid solution, would usually lower the conductivity, and greatly if their masses differ widely.", "The conductivity is a mean over directions, for the perfect lattice as it is at 0 K, whether or not that survives to this temperature.", "The force constants were fitted to the forces in 38 randomly displaced supercells, with Born charges found by perturbation theory with r²SCAN.", "The strongest bonds set the cubic forces' share, which says little of a loosely held atom.", "The carriers' medians are weighted by the heat that each mode carries, and that of the free path needn't be the product of the other two. These medians follow whichever modes still carry the heat, so more scattering can raise them.", "Branches are counted from the lowest at each wavevector.", "The phonons' mesh has 126 wavevectors, and a listed mode's share of the heat is that of all its equivalent wavevectors together. The modes nearest Γ also stand for the longer waves that the mesh misses, so their shares, and those of the lowest frequencies, depend on the mesh.", "Tunnelling between branches is in the conductivity, and is left out of the shares of the heat and of the medians.", "Hydrogen's zero-point motion is large, and its effect on the force constants is left out. In our test, r²SCAN gave LiH 1.5 times its measured conductivity, and NaH 3 times a pressed pellet's.", "An element's sites are numbered in the order in which the structure lists them.", "Wavevectors q are in the reciprocal axes of the conventional cell.", "The remaining notes are on the crystal's structure and ground state.", "The gap in r²SCAN is typically 20 to 30% too narrow, by our tests."], "values": {"conductivity_W_per_m_K": 3.6, "conductivity_by_axis_W_per_m_K": {"a": 5.0, "b": 3.0, "c": 2.6}, "isotopically_pure_conductivity_W_per_m_K": 3.9, "conductivity_in_100_nm_grains_W_per_m_K": 2.4, "conductivity_by_axis_within_one_100_nm_grain_W_per_m_K": {"a": 3.8, "b": 2.0, "c": 1.6}, "frequency_below_which_heat_is_carried_in_100_nm_grains_cm-1": {"50%": 54, "90%": 285}, "percent_of_heat_by_the_lowest_three_branches_in_100_nm_grains": 49, "lattice_thermal_diffusivity_mm2_per_s": 2.2, "isochoric_heat_capacity_MJ_per_m3_K": 1.63, "heat_carriers": {"median_free_path_nm": 43, "median_speed_km_per_s": 2.6, "median_lifetime_ps": 19, "percent_of_heat_capacity_that_carries_half_the_heat": 0.86}, "frequency_below_which_heat_is_carried_cm-1": {"50%": 49, "90%": 264}, "percent_of_heat_by_frequency_cm-1": {"0 to 50": 52, "50 to 100": 30, "100 to 150": 3, "150 to 200": 3, "200 to 250": 2, "250 to 300": 3, "300 to 350": 1, "350 to 400": 3, "over 400": 3}, "percent_of_heat_by_branch": {"1": 20, "2": 21, "3": 15, "4": 18, "5": 2, "6": 1, "7 to 117": 24}, "modes_that_carry_the_most_heat": [{"branch": 3, "at": "q = (0, 0, 1/3)", "equivalent_wavevectors": 2, "frequency_cm-1": 28, "speed_km_per_s": 3.6, "lifetime_ps": 76, "percent_of_heat": 6.3}, {"branch": 4, "at": "q = (0, 1/3, 0)", "equivalent_wavevectors": 2, "frequency_cm-1": 43, "speed_km_per_s": 3.9, "lifetime_ps": 35, "percent_of_heat": 4.6}, {"branch": 4, "at": "q = (1/7, 0, 1/3)", "equivalent_wavevectors": 4, "frequency_cm-1": 54, "speed_km_per_s": 4.0, "lifetime_ps": 19, "percent_of_heat": 3.8}, {"branch": 4, "at": "q = (1/7, 1/3, 0)", "equivalent_wavevectors": 4, "frequency_cm-1": 56, "speed_km_per_s": 3.5, "lifetime_ps": 22, "percent_of_heat": 3.6}, {"branch": 3, "at": "q = (1/7, 0, 0)", "equivalent_wavevectors": 2, "frequency_cm-1": 40, "speed_km_per_s": 4.4, "lifetime_ps": 24, "percent_of_heat": 3.3}, {"branch": 1, "at": "q = (1/7, 1/3, 1/3)", "equivalent_wavevectors": 8, "frequency_cm-1": 34, "speed_km_per_s": 2.3, "lifetime_ps": 22, "percent_of_heat": 2.8}, {"branch": 4, "at": "q = (0, 1/3, 1/3)", "equivalent_wavevectors": 4, "frequency_cm-1": 52, "speed_km_per_s": 3.1, "lifetime_ps": 21, "percent_of_heat": 2.7}, {"branch": 2, "at": "q = (1/7, 0, 0)", "equivalent_wavevectors": 2, "frequency_cm-1": 28, "speed_km_per_s": 3.2, "lifetime_ps": 33, "percent_of_heat": 2.4}], "heat_capacity_weighted_anharmonic_linewidth_percent_of_frequency": 2.7, "cubic_forces_at_classical_thermal_displacements_percent_of_harmonic": 20, "four_phonon_percent_of_heat_carrying_phonons_scattering": 10, "tunnelling_percent_of_conductivity": 9}, "structure": {"cell": {"a": 5.779, "b": 11.901, "c": 14.907}, "sites": [["Ba", "4i", 0, 0, 0.144], ["Ba", "8l", 0, 0.2407, 0.3525], ["Mg", "2b", 0, 0.5, 0.5], ["Mg", "4f", 0.2546, 0.5, 0], ["Mg", "4g", 0, 0.2415, 0], ["Mg", "4j", 0.5, 0, 0.2813], ["H", "4i", 0, 0, 0.4108], ["H", "4j", 0.5, 0, 0.129], ["H", "4j", 0.5, 0, 0.4132], ["H", "8l", 0, 0.2244, 0.127], ["H", "8n", 0.2497, 0.1147, 0], ["H", "8n", 0.2645, 0.3378, 0], ["H", "16o", 0.2311, 0.3878, 0.2455]], "relaxed_in": "r²SCAN", "starting_structure": "a calculated one from the Materials Project"}, "ground_state": {"method": "r²SCAN", "program": "dft", "energy_above_hull_meV_per_atom": 0, "magnetic_order": "none"}, "notes_on_the_results": {"notes": ["The conductivity would be 12% higher without four-phonon scattering, and 1% lower in the relaxation-time approximation.", "Our own correction for the longest sound waves, which phono3py's mesh samples poorly, gives 17% of the conductivity.", "The grains' walls are taken to scatter every phonon. The conductivity in grains includes 0.33 W/(m K) of tunnelling, which was calculated again with the walls' scattering added to the modes' widths. The values by axis within one grain include tunnelling.", "Tunnelling isn't calculated again for the mean values without four-phonon scattering and with one isotope of each element, but is held at 0.33 W/(m K).", "By the fitted force constants, the lowest optical mode at Γ is 38 cm⁻¹, with 85% of its kinetic energy on Ba (69% on Ba2 and 16% on Ba1) and 12% on Mg; and the lowest mode of the waves that double the cell, at q = (0, 1/2, 1/2), is 34 cm⁻¹, with 89% of its kinetic energy on Ba (56% on Ba2 and 33% on Ba1). Under 40 cm⁻¹ the fit can be off by tens of cm⁻¹, and can hide a weak instability. A mode can be low because its atoms are heavy, so these shares needn't show which atom is held most loosely.", "A separate calculation of its harmonic spectrum, by frozen waves, found no imaginary mode at its own wavevectors."]}, "run_times": {"this_property": ["Drawing of randomly displaced supercells: 4 s on 4 vCPUs (AMD EPYC).", "r²SCAN single point, 42 runs: from 9 s (117 atoms, 6 k-points) to 52 s (195 atoms, 9 k-points) on 16 vCPUs, summing to 13 min.", "r²SCAN DFPT permittivity and Born charges with their ground state (39 atoms, 24 k-points, further k-points of its own for the field's response): 22 s on 16 vCPUs (AMD EPYC).", "phono3py and FourPhonon, phonon Boltzmann transport with three-phonon scattering and randomly sampled four-phonon processes, after a fit of force constants to given forces (39 atoms, 126 three-phonon q-points): 12 min on 16 vCPUs (Intel Xeon).", "Together these used 6.8 vCPU-hours."]}}